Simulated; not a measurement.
{"formula": "Sn4Te3Se", "space_group": "P2/c", "property": "Bader charges", "method": {"name": "r²SCAN+rVV10, with Bader's analysis of the density", "program": "our DFT code", "known_error": "In our tests on over 100 crystals, our DFT code's and VASP's mean charges of an element differed by 0.01 e in the median, and by about 0.3 e at most, in perchlorates, where our DFT code's match a calculation with all the electrons."}, "notes": ["A Bader charge is not an oxidation state: in a salt it's usually smaller, and in an alloy it also counts how the atoms share the space.", "Our own script averages the atoms' charges, and gives any maximum of the density on a bond between two like atoms of a non-metal or metalloid to those atoms.", "Electrons between the atoms, as in an electride, count as an atom's unless the density has a maximum there.", "The values leave out spin–orbit coupling.", "The remaining notes are on the crystal's structure and ground state.", "The ground state's two gaps alone don't show whether spin–orbit coupling has inverted the bands."], "caution": "The crystal's structure or ground state is in some doubt; see the notes after the results.", "values": {"mean_charges_e": {"Sn": 0.74, "Te": -0.69, "Se": -0.89}, "mean_basin_volumes_Å3": {"Sn": 25.3, "Te": 37.1, "Se": 31.2}}, "structure": {"cell": {"a": 7.641, "b": 8.833, "c": 7.654, "beta": 109.51}, "sites": [["Sn", "4g", 0.2555, 0.1334, 0.008], ["Sn", "4g", 0.2619, 0.3794, 0.4971], ["Te", "2e", 0, 0.1257, 0.25], ["Te", "2e", 0, 0.6247, 0.25], ["Te", "2f", 0.5, 0.875, 0.25], ["Se", "2f", 0.5, 0.3741, 0.25]], "relaxed_in": "r²SCAN+rVV10", "starting_structure": "a calculated one from the Alexandria database"}, "ground_state": {"method": "r²SCAN+rVV10", "program": "our DFT code", "energy_above_hull_meV_per_atom": 22, "magnetic_order": "none"}, "notes_on_the_results": {"notes": ["The remaining notes are on the crystal's structure and ground state.", "Learned potentials relaxed some other structures of this formula and put them higher, and DFT didn't calculate them, so one may still be lower.", "The ground state's bands, in r²SCAN+rVV10, touch or overlap only slightly, and that functional can close a real gap."]}, "run_times": {"this_property": ["Our DFT code, r²SCAN+rVV10 single point with Bader charges (16 atoms, 72 k-points): 21 s on 16 vCPUs (AMD EPYC)."]}}